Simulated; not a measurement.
{"formula": "CrMn4Al3", "space_group": "P4/mmm", "property": "orbital make-up of the electronic states", "method": {"name": "r²SCAN, with Löwdin's projections of the states", "program": "our DFT code", "known_error": "In our tests on 61 crystals, our DFT code and VASP agreed within 0.05 eV on a centre and 1 point on a share nine times in ten, but another choice of orbitals often changes a share by 10 to 60% of itself, and typically moves a centre by 0.1 eV, or by 0.3 for an early metal's d and 0.7 for a metal's p."}, "notes": ["Our DFT code projects the states on free atoms' orbitals, made orthogonal by Löwdin's method, and our own script averages over energy, so counts and shares are approximate.", "A shell's centre is the mean energy of the middle 80% of its filled states, over all its element's atoms, and its marks are the means around their 10% and 90% points. Its count includes its share of the bonds, so a formally empty shell has one too.", "Energies are from the Fermi level, and states are counted down to −12 eV, or −17 for Cr 3d and Al 3p. A shell may have gaps between its marks, so its centre is a mean and needn't be a level. Weight in a distant band can pull a mark far out, and the centre too.", "Densities of states are of both spins, and are converged to about 5%, except beside narrow peaks and in dips. Those at the Fermi level are averaged over about 0.1 eV, so beside a steep edge they take in its tail.", "The rest of the states lies in shells that aren't named, such as most elements' outer s, or in no orbital, as between the atoms. Most metals' empty p shells aren't projected on, so their neighbours' counts and shares take in part of that weight.", "The remaining notes are on the crystal's structure and ground state.", "r²SCAN puts the magnetic metals Cr, Fe and Co too low in energy beside many of their compounds, so one that has been made can seem unstable, most of all where that element is among its competing phases.", "r²SCAN can give a metal moments that are too large, or that the real one lacks, and can choose the wrong order.", "r²SCAN's large moments on Mn made several metals' volumes over 5% too large in our tests."], "values": {"filled_shells": {"Cr 3d": {"electrons_per_atom": 5.0, "centre_eV": -2.56, "lower_mark_eV": -4.0, "upper_mark_eV": -1.1}, "Mn 3d": {"electrons_per_atom": 5.8, "centre_eV": -2.51, "lower_mark_eV": -4.2, "upper_mark_eV": -0.7}, "Al 3p": {"electrons_per_atom": 2.5, "centre_eV": -3.62, "lower_mark_eV": -7.4, "upper_mark_eV": -0.8}}, "states_at_the_fermi_level_per_eV_per_atom": 0.54, "mean_states_per_eV_per_atom_in_ranges_from_the_fermi_level": {"−1.5 to 0 eV": 0.66, "−0.3 to 0 eV": 0.54, "0 to 0.3 eV": 0.5, "0 to 1.5 eV": 0.65}, "shares_at_the_fermi_level_percent": {"Mn 3d": 64, "Al 3p": 13, "Cr 3d": 10, "the rest": 13}, "states_at_the_fermi_level_per_eV_per_atom_of_its_element": {"Cr 3d": 0.45, "Mn 3d": 0.69, "Al 3p": 0.18}}, "structure": {"cell": {"a": 2.817, "c": 13.87}, "sites": [["Cr", "1a", 0, 0, 0], ["Mn", "2h", 0.5, 0.5, 0.1197], ["Mn", "2h", 0.5, 0.5, 0.3728], ["Al", "1b", 0, 0, 0.5], ["Al", "2g", 0, 0, 0.2441]], "relaxed_in": "r²SCAN", "starting_structure": "a calculated one from the Alexandria database"}, "ground_state": {"method": "r²SCAN", "program": "our DFT code", "energy_above_hull_meV_per_atom": 40, "magnetic_order": "antiferromagnetic"}, "notes_on_the_results": {"notes": ["Within 1.5 eV of the Fermi level the density of states, per eV and atom and averaged over about 0.1 eV, is highest (0.97) at −0.70 eV. Within 1.5 eV of the Fermi level it is lowest (0.46) at −0.35 eV."]}, "run_times": {"this_property": ["Our DFT code, r²SCAN single point with density of states (16 atoms, 507 k-points, 1,587-point k-mesh for the density of states, spin-polarised): 44 s on 16 vCPUs (AMD EPYC)."]}}